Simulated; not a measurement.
{"formula": "Ta3VW", "space_group": "C2/m", "property": "Bader charges", "method": {"name": "r²SCAN, with Bader's analysis of the density", "program": "our DFT code", "known_error": "In our tests on over 100 crystals, our DFT code's and VASP's mean charges of an element differed by 0.01 e in the median, and by about 0.3 e at most, in perchlorates, where our DFT code's match a calculation with all the electrons."}, "notes": ["Sites are numbered by element in the order of the structure's list, and are given only where an element's atoms differ by 0.05 e or more.", "A Bader charge is not an oxidation state: in a salt it's usually smaller, and in an alloy it also counts how the atoms share the space.", "Our own script averages the atoms' charges, and gives any maximum of the density on a bond between two like atoms of a non-metal or metalloid to those atoms.", "Electrons between the atoms, as in an electride, count as an atom's unless the density has a maximum there.", "The values leave out spin–orbit coupling.", "The remaining notes are on the crystal's structure and ground state.", "r²SCAN can give a metal moments that are too large, or that the real one lacks, and can choose the wrong order."], "values": {"mean_charges_e": {"Ta": 0.2, "V": 0.45, "W": -1.06}, "charges_of_unlike_sites_e": {"Ta1": -0.02, "Ta2": 0.39, "Ta3": 0.24}, "mean_basin_volumes_Å3": {"Ta": 17.2, "V": 12.5, "W": 20.2}}, "structure": {"cell": {"a": 13.302, "b": 4.554, "c": 5.616, "beta": 97.72}, "sites": [["Ta", "4i", 0.0058, 0, 0.2539], ["Ta", "4i", 0.2016, 0, 0.6501], ["Ta", "4i", 0.3956, 0, 0.048], ["V", "4i", 0.4038, 0, 0.5453], ["W", "4i", 0.1995, 0, 0.1536]], "relaxed_in": "r²SCAN", "starting_structure": "a calculated one from the Alexandria database"}, "ground_state": {"method": "r²SCAN", "program": "our DFT code", "energy_above_hull_meV_per_atom": 59, "magnetic_order": "antiferromagnetic"}, "run_times": {"this_property": ["Our DFT code, r²SCAN single point with Bader charges (20 atoms, 288 k-points, spin-polarised): 2.2 min on 16 vCPUs (AMD EPYC)."]}}